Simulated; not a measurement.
{"formula": "Ba2ScUO6", "space_group": "Fm-3m", "property": "Bader charges", "method": {"name": "r²SCAN+U (U = 1 eV on uranium), with Bader's analysis of the density", "program": "our DFT code", "known_error": "In our tests on over 100 crystals, our DFT code's and VASP's mean charges of an element differed by 0.01 e in the median, and by about 0.3 e at most, in perchlorates, where our DFT code's match a calculation with all the electrons."}, "notes": ["A Bader charge is not an oxidation state: in a salt it's usually smaller, and in an alloy it also counts how the atoms share the space.", "Our own script averages the atoms' charges, and gives any maximum of the density on a bond between two like atoms of a non-metal or metalloid to those atoms.", "The values leave out spin–orbit coupling.", "The remaining notes are on the crystal's structure and ground state.", "The ground state's moments on uranium are the spins alone, without the orbital moments that spin–orbit coupling brings. The real moments on uranium, and their order, may be quite different, or they may vanish.", "In our tests on UO₂, CeO₂ and CeF₃, the gap in r²SCAN+U was about 1 to 3 eV too narrow (against the measured gaps in Chen and Kaltsoyannis, J. Phys. Chem. C 126, 11426, 2022; Lukens et al., Chemical Science, 2023; and Itoh et al., Journal of Luminescence, 2009).", "With spin–orbit coupling a gap in r²SCAN+U is usually too narrow, so it needn't be nearer the real one than the gap without.", "r²SCAN+U can choose the wrong magnetic order, or give one to a crystal that really has none."], "caution": "The crystal's structure or ground state is in some doubt; see the notes after the results.", "structure": {"cell": {"a": 8.514}, "sites": [["Ba", "8c", 0.25, 0.25, 0.25], ["Sc", "4a", 0, 0, 0], ["U", "4b", 0.5, 0.5, 0.5], ["O", "24e", 0.2478, 0, 0]], "relaxed_in": "r²SCAN+U (U = 1 eV on uranium)", "starting_structure": "a calculated one from the Materials Project"}, "values": {"mean_charges_e": {"Ba": 1.59, "Sc": 2.1, "U": 2.75, "O": -1.34}, "mean_basin_volumes_Å3": {"Ba": 23.2, "Sc": 8.3, "U": 14.6, "O": 14.2}}, "ground_state": {"method": "r²SCAN+U", "program": "our DFT code", "energy_above_hull_meV_per_atom": 0, "magnetic_order": "antiferromagnetic", "kind_of_order_is_decided_in_this_method": false}, "notes_on_the_results": {"notes": ["The remaining notes are on the crystal's structure and ground state.", "One compound that might be among its lowest competing phases, Ba₁₇U₁₁O₄₂ (from the Materials Project, space group P-1, with 70 atoms in its primitive cell), went uncalculated, so the energy above the hull may be too low.", "The magnetic order is undecided, since the lowest states are too close to rank with confidence.", "The gap depends on the order: in r²SCAN+U and on the same k-points, another state, with a net moment of 1.0 μB per formula unit, has a gap that is 0.05 eV narrower."]}, "run_times": {"this_property": ["Our DFT code, r²SCAN+U single point with Bader charges (20 atoms, 108 k-points, spin-polarised): 31 s on 16 vCPUs (Intel Xeon)."]}}